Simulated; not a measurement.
{"formula": "La2Pt4AgZn3", "space_group": "P-4m2", "property": "relaxed structure and formation energy", "method": {"name": "r²SCAN", "program": "our DFT code", "known_error": "On alloys and other crystals with few anions or none in our tests, it missed measured formation enthalpies by 0.05 eV per atom and volumes by 1.5% on average. Its competing phases and elements may have used any of our builds. Put on one zero, their energies agreed within 0.13 meV per atom in nine of ten, but about one magnetic run in fifty ended in another state."}, "notes": ["A learned potential took the relaxation's first steps, and DFT finished it. No distortion of lower symmetry was looked for, except any that an order of spins or orbitals brings, so the crystal may be unstable against one.", "The values with spin–orbit coupling rest on a further run, with no atom moved. All the others leave it out. In our tests on six compounds, our DFT code and VASP differed by 0.01 eV per atom on average in the coupling's effect on the formation energy.", "The hull is built from a list of measured and predicted phases of these elements, in the same method. Most of those were relaxed by a learned potential and then loosely by DFT, which in a few left the potential's cell as it was.", "In our tests the cohesive energies of 22 transition metals missed by 0.4 eV per atom on average, and a compound carries its elements' errors in proportion.", "The states at the Fermi level are averaged over about 0.1 eV.", "A label such as Pt1 counts that element's sites, in the structure's order.", "The formation energy is relative to double hcp La, fcc Pt, fcc Ag and hcp Zn.", "Our list of phases has no other structure of this formula, so none was compared."], "structure": {"cell": {"a": 4.15, "c": 11.334}, "sites": [["La", "2g", 0, 0.5, 0.2448], ["Pt", "1a", 0, 0, 0], ["Pt", "1b", 0.5, 0.5, 0], ["Pt", "2g", 0, 0.5, 0.6543], ["Ag", "1c", 0.5, 0.5, 0.5], ["Zn", "1d", 0, 0, 0.5], ["Zn", "2g", 0, 0.5, 0.8741]], "relaxed_in": "r²SCAN", "before_relaxation": {"source": "a calculated one from the Alexandria database", "space_group": "P-4m2", "cell": {"a": 4.161, "c": 11.524}, "sites": [["La", "2g", 0, 0.5, 0.2454], ["Pt", "1a", 0, 0, 0], ["Pt", "1b", 0.5, 0.5, 0], ["Pt", "2g", 0, 0.5, 0.6554], ["Ag", "1c", 0.5, 0.5, 0.5], ["Zn", "1d", 0, 0, 0.5], ["Zn", "2g", 0, 0.5, 0.8727]]}}, "values": {"formation_energy_eV_per_atom": -0.805, "energy_above_hull_meV_per_atom": 55, "cohesive_energy_eV_per_atom": 4.59, "band_gap_eV": 0.0, "states_at_fermi_level_per_eV_per_atom": 0.43, "unenhanced_sommerfeld_coefficient_mJ_per_K2_per_mol_of_atoms": 1.02, "density_g_per_cm3": 11.59, "volume_Å3_per_atom": 19.52, "magnetic_order": "none", "formation_energy_with_spin_orbit_eV_per_atom": -0.779, "band_gap_with_spin_orbit_eV": 0.0, "states_at_fermi_level_with_spin_orbit_per_eV_per_atom": 0.44, "dimensions_of_bonding": 3, "is_polar": false, "nearest_neighbours_Å": {"Pt–Zn": 2.49, "Pt–Ag": 2.71, "La–Pt": 3.15}, "neighbours": {"La": "8 Pt (4 at 3.15 and 4 at 3.46 Å), 6 Zn (4 at 3.23 and 2 at 3.56 Å) and 2 Ag at 3.56 Å", "Pt1 and Pt2": "4 Zn at 2.52 Å, 4 Pt at 2.93 Å and 4 La at 3.46 Å [distorted cuboctahedron]", "Pt3": "3 Zn (1 at 2.49 and 2 at 2.71 Å), 2 Ag at 2.71 Å and 4 La at 3.15 Å", "Ag": "4 Pt at 2.71 Å, 4 Zn at 2.93 Å and 4 La at 3.56 Å [distorted cuboctahedron]", "Zn1": "4 Pt at 2.71 Å, 4 Ag at 2.93 Å and 4 La at 3.56 Å [distorted cuboctahedron]", "Zn2": "5 Pt (1 at 2.49 and 4 at 2.52 Å) and 4 La at 3.23 Å"}, "lowest_mixture_of_other_formulas": [{"formula": "LaPt3Zn2", "space_group": "P6/mmm", "share_of_atoms": 0.45, "formation_energy_eV_per_atom": -0.927, "structure_is_by_analogy": true}, {"formula": "La3Pt4Zn4", "space_group": "Immm", "share_of_atoms": 0.275, "formation_energy_eV_per_atom": -0.963, "structure_is_from": "the Materials Project"}, {"formula": "La2Pt3Zn2", "space_group": "Cmcm", "share_of_atoms": 0.175, "formation_energy_eV_per_atom": -1.018, "structure_is_from": "Alexandria"}, {"formula": "Ag", "share_of_atoms": 0.1}], "energy_above_that_mixture_meV_per_atom": 55}, "notes_on_the_results": {"notes": ["No lower state came from starting with parallel or opposed spins."]}, "run_times": {"relaxation_and_ground_state": ["The learned potential PET-MAD, first guess at the structure, which DFT may not use (10 atoms): 15 s on 4 vCPUs (AMD EPYC).", "Our DFT code, r²SCAN single point, 8 runs (10 atoms): from 12 s (216 k-points, light settings) to 25 s (196 k-points, spin-polarised, light settings) on 4 vCPUs (AMD EPYC), summing to 2.6 min.", "Our DFT code, r²SCAN single point, 4 runs (20 atoms, spin-polarised, light settings): from 19 s (98 k-points) to 28 s (108 k-points) on 16 vCPUs (AMD EPYC), summing to 91 s.", "Our DFT code, r²SCAN relaxation (10 atoms, 196 k-points, 5 steps): 29 s on 4 vCPUs (AMD EPYC).", "Our DFT code, r²SCAN relaxation (10 atoms, 432 k-points, 5 steps): 19 s on 16 vCPUs (AMD EPYC).", "Our DFT code, r²SCAN single point with band energies (10 atoms, 256 k-points, bands at 121 k-points): 12 s on 16 vCPUs (AMD EPYC).", "Our DFT code, r²SCAN single point with density of states (10 atoms, 147 k-points, 1,176-point k-mesh for the density of states): 14 s on 16 vCPUs (AMD EPYC).", "Our DFT code, r²SCAN+SOC single point with density of states (10 atoms, 147 k-points, 1,176-point k-mesh for the density of states): 40 s on 16 vCPUs (AMD EPYC).", "Together these used 60 vCPU-minutes."]}}